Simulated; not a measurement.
{"formula": "PdF4", "space_group": "Fdd2", "property": "relaxed structure and formation energy", "method": {"name": "r²SCAN", "program": "dft", "known_error": "On oxides and halides in our tests, it missed measured formation enthalpies by 0.07 eV per atom and volumes by 1% on average. Its competing phases and elements may have used one too. Put on one zero, their energies agreed within 0.13 meV per atom in nine of ten, but about one magnetic run in fifty ended in another state."}, "notes": ["The hull is built from a list of measured and predicted phases of these elements, in the same method. Most of those were relaxed by a learned potential and then loosely by DFT, which in a few left the potential's cell as it was.", "In our tests the cohesive energies of 22 transition metals missed by 0.4 eV per atom on average, and a compound carries its elements' errors in proportion.", "A label such as F1 counts that element's sites, in the structure's order.", "The formation energy is relative to fcc Pd (ferromagnetic in r²SCAN, unlike the real metal; the moments lower that metal by about 10 meV per Pd atom) and F₂ molecules.", "In our tests on compounds of Rh, Ir, Pd, Pt or Au with oxygen or a halogen, the gap in r²SCAN was typically 30 to 50% narrower than HSE06's, which may itself be too wide."], "values": {"formation_energy_eV_per_atom": -1.363, "energy_above_hull_meV_per_atom": 0, "cohesive_energy_eV_per_atom": 2.89, "band_gap_eV": 1.29, "gap_is_direct": false, "least_direct_gap_eV": 1.32, "density_g_per_cm3": 4.84, "volume_Å3_per_atom": 12.5, "magnetic_order": "none", "dimensions_of_bonding": 3, "is_polar": true, "nearest_neighbours_Å": {"Pd–F": 1.84}, "neighbours": {"Pd": "6 F (2 at 1.84, 2 at 1.94 and 2 at 2.02 Å) [PdF₆ octahedron, angles 84 to 93°]", "F1": "1 Pd at 1.84 Å", "F2": "2 Pd at 1.94 and 2.02 Å (130° apart)"}, "shortest_distances_of_other_pairs_Å": {"Pd–Pd": 3.59}, "lowest_mixture_of_other_formulas": [{"formula": "PdF5", "space_group": "C2/c", "share_of_atoms": 0.6, "formation_energy_eV_per_atom": -1.109, "structure_is_from": "Alexandria"}, {"formula": "PdF3", "space_group": "R-3", "share_of_atoms": 0.4, "formation_energy_eV_per_atom": -1.483, "structure_is_from": "our own calculations"}], "energy_above_that_mixture_meV_per_atom": -104}, "measured": ["Measured at an unlisted temperature: a = 9.240 Å, b = 9.339 Å and c = 5.828 Å (Wright et al., Inorganic Chemistry 17, 748, 1978; COD 4343804). The relaxed volume is 0.6% smaller. In the measured cell, the relaxed fractional coordinates put every atom within 0.09 Å of its measured place.", "Measured: volume 12.57 Å³/atom (diffraction)."], "structure": {"cell": {"a": 9.159, "b": 9.426, "c": 5.793}, "sites": [["Pd", "8a", 0, 0, 0], ["F", "16b", 0.1132, 0.0894, 0.7807], ["F", "16b", 0.1144, 0.0915, 0.2589]], "relaxed_in": "r²SCAN", "before_relaxation": {"source": "a calculated one from the Materials Project", "space_group": "Cc", "cell": {"a": 6.05, "b": 9.383, "c": 5.649, "beta": 122.37}, "sites": [["Pd", "4a", 0, 0.1219, 0], ["F", "4a", 0.124, 0.2355, 0.8148], ["F", "4a", 0.1494, 0.2708, 0.3055], ["F", "4a", 0.3013, 0.0185, 0.1788], ["F", "4a", 0.3317, 0.4833, 0.6801]]}}, "notes_on_the_results": {"notes": ["DFT reaches this structure both by itself and after a learned potential has taken the relaxation's first steps. No distortion of lower symmetry was looked for, except any that an order of spins or orbitals brings, so the crystal may be unstable against one.", "The crystal's relaxation began in space group Cc with 10 atoms in the primitive cell, and ended within 0.03 Å of the higher symmetry of space group Fdd2.", "Through its 6 F, Pd shares corners with 4 Pd (Pd–F–Pd 130°).", "Another structure of this formula, one from the Materials Project in space group I4_1md, is level with the crystal, and has nearly the same volume.", "No moments survive from a start with parallel spins.", "The band gap is indirect, from Γ to a point near k = (0.25, 0.42, 0). The least direct gap lies at Γ. Here k is in the reciprocal axes of the conventional cell."]}, "run_times": {"relaxation_and_ground_state": ["The learned potential PET-MAD, first guess at the structure, which DFT may not use (10 atoms): 20 s on 4 vCPUs (AMD EPYC).", "r²SCAN single point, 3 runs (10 atoms): from 18 s (72 k-points, spin-polarised) to 19 s (7×7×7 k-mesh) on 4 vCPUs (AMD EPYC), summing to 55 s.", "r²SCAN relaxation, 2 runs (10 atoms): 15 s (45 k-points, 7 steps) and 28 s (72 k-points, 9 steps) on 4 vCPUs (AMD EPYC).", "r²SCAN single point with band energies, 2 runs (10 atoms, 72 k-points): 10 s (bands at 23 k-points) and 17 s (bands at 96 k-points) on 4 vCPUs (AMD EPYC).", "Together these used 9.7 vCPU-minutes."]}}